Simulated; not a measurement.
{"formula": "CaPbGa4O8", "space_group": "Imm2", "property": "Bader charges", "method": {"name": "r²SCAN, with Bader's analysis of the density", "program": "our DFT code", "known_error": "In our tests on over 100 crystals, our DFT code's and VASP's mean charges of an element differed by 0.01 e in the median, and by about 0.3 e at most, in perchlorates, where our DFT code's match a calculation with all the electrons."}, "notes": ["A Bader charge is not an oxidation state: in a salt it's usually smaller, and in an alloy it also counts how the atoms share the space.", "Our own script averages the atoms' charges, and gives any maximum of the density on a bond between two like atoms of a non-metal or metalloid to those atoms.", "The values leave out spin–orbit coupling.", "The remaining notes are on the crystal's structure and ground state.", "The gap in r²SCAN is typically 20 to 30% too narrow, by our tests.", "With spin–orbit coupling a gap in r²SCAN is usually too narrow, so it needn't be nearer the real one than the gap without."], "values": {"mean_charges_e": {"Ca": 1.64, "Pb": 1.45, "Ga": 1.91, "O": -1.34}, "mean_basin_volumes_Å3": {"Ca": 11.9, "Pb": 23.5, "Ga": 8.8, "O": 15.1}}, "structure": {"cell": {"a": 8.076, "b": 9.166, "c": 5.16}, "sites": [["Ca", "2a", 0, 0, 0], ["Pb", "2b", 0, 0.5, 0.4796], ["Ga", "8e", 0.2121, 0.1674, 0.472], ["O", "4c", 0.3109, 0, 0.341], ["O", "4d", 0, 0.1688, 0.3453], ["O", "8e", 0.2054, 0.1639, 0.8281]], "relaxed_in": "r²SCAN", "starting_structure": "a calculated one, made by putting other elements into a structure from the Materials Project or the Crystallography Open Database and relaxing it with the learned potential PET-OMat"}, "ground_state": {"method": "r²SCAN", "program": "our DFT code", "energy_above_hull_meV_per_atom": 19, "magnetic_order": "none"}, "run_times": {"this_property": ["Our DFT code, r²SCAN single point with Bader charges (14 atoms, 256 k-points): 36 s on 4 vCPUs (Intel Xeon)."]}}